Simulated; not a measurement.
{"formula": "PuS2Cl2", "space_group": "C2/m", "property": "magnetic ordering temperature, exchange couplings and magnons", "method": {"name": "r²SCAN+rVV10 fit to collinear orders' energies, with a classical Monte Carlo", "program": "The DFT code and UppASD 6.0.2", "known_error": "Our tests had too few crystals with such spins to give its error."}, "notes": ["These values belong to the calculated collinear order, which may well not be the real one, and another order would have others.", "The couplings are from the energies of collinear orders, with the relaxed crystal held. 16 runs were made, in cells of up to 20 atoms. The k-meshes have 40 to 80 points.", "The Curie–Weiss temperature is much rougher than an ordering temperature, and can have the wrong sign where couplings compete.", "With the same couplings, quantum spins S would have mean-field and Curie–Weiss temperatures (S + 1)/S times as large as these classical ones.", "The remaining notes are on the crystal's structure and ground state.", "A partly filled 5f shell has several states in r²SCAN, and a calculation can end in one that is up to 0.1 eV per atom above the lowest, with another gap and another ranking of the magnetic orders.", "r²SCAN puts the filled 5f levels of plutonium too high and the empty ones too low, so the real gap may be much wider than r²SCAN's, as it was by 1.5 to 2 eV in our tests of three dioxides.", "r²SCAN+rVV10 can choose the wrong magnetic order, or give one to a crystal that really has none."], "caution": "Some of these results are doubtful; see the notes after them.", "values": {"neel_temperature_K": null}, "structure": {"cell": {"a": 6.846, "b": 12.557, "c": 6.69, "beta": 113.5}, "sites": [["Pu", "4g", 0, 0.1505, 0], ["S", "4i", 0.13, 0, 0.3277], ["S", "4i", 0.3233, 0, 0.1619], ["Cl", "8j", 0.2718, 0.3011, 0.2453]], "relaxed_in": "r²SCAN+rVV10", "starting_structure": "a calculated one from the Alexandria database"}, "ground_state": {"method": "r²SCAN+rVV10", "program": "dft", "energy_above_hull_meV_per_atom": 51, "magnetic_order": "antiferromagnetic", "kind_of_order_is_decided_in_this_method": false}, "notes_on_the_results": {"notes": ["The fit is too poor for any of the figures below to be given as a value. Such a misfit comes from couplings of more than two spins, from orbitals that are filled differently in different orders, or from longer couplings than could be fitted.", "They are fitted to E = −Σ J e·e over pairs of unit vectors, so a positive J favours parallel spins. There are 7 couplings, out to 7.4 Å, which take in those of longer bonds. Of the couplings, 5 are too small to tell from none, and taken as none. The fit misses the energies by 32 meV per spin, where those energies span 140 meV per spin. The spins are Pu 4.0 μB, by the orders' net moments. Spin–orbit coupling is left out, and the functional describes the f moments of Pu badly, so what follows may be far from the truth.", "The chief couplings in meV, each with the first atom's number of such neighbours and how their spins lie: Pu–Pu −96.7 (1 at 3.78 Å, parallel), +38.4 (2 at 6.85 Å, opposed).", "All of one atom's couplings add up to: Pu −174 meV. In such a sum each counts as positive where it favours this order. In the model, parallel spins lie 77 meV per spin below this order, with the structure held.", "Cooled in UppASD, the model ends in a spiral or canted state, 170 meV per spin below this order. In that state the Pu–Pu pairs at 3.78 Å that are parallel in this order have a mean cosine of −1.00, and the Pu–Pu pairs at 6.85 Å that are opposed in this order have a mean cosine of +1.00.", "In a classical Monte Carlo (UppASD) the cooled state orders at 27 K, against 671 K in mean field. That state isn't the collinear order that was calculated. Its couplings of over a twentieth of the strongest join the spins only into chains. The Monte Carlo's figure then rests on what little holds the order together, and on the shape of the sample that was simulated, so it isn't given as a value. Whether and where the real crystal orders would also depend on quantum fluctuations and on the anisotropy, which is left out. The Curie–Weiss temperature is −77 K for these classical spins.", "The remaining notes are on the crystal's structure and ground state.", "The ground state's moments on plutonium are the spins alone, without the orbital moments that spin–orbit coupling brings. The real moments on plutonium, and their order, may be quite different, or they may vanish.", "The magnetic order is undecided, since the lowest states are too close to rank with confidence.", "The gap depends on the order: in r²SCAN+rVV10 and on the same k-points, another state, with a net moment of 4.0 μB per formula unit, has a gap that is 0.10 eV narrower."]}, "run_times": {"this_property": ["r²SCAN+rVV10 single point, 16 runs (spin-polarised): from 33 s (10 atoms, 80 k-points) to 9.9 min (20 atoms, 48 k-points) on 16 vCPUs, summing to 44 min.", "UppASD, classical Heisenberg Monte Carlo temperature scan with the model's ground state (4 spins and 6 couplings per cell, supercells of some thousands of spins): 78 s on 16 vCPUs (AMD EPYC).", "Together these used 12 vCPU-hours."]}}